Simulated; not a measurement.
{"formula": "Mg2AgIn", "space_group": "P4/mmm", "property": "relaxed structure and formation energy", "method": {"name": "r²SCAN", "program": "dft", "known_error": "On alloys and other crystals with few anions or none in our tests, it missed measured formation enthalpies by 0.05 eV per atom and volumes by 1.5% on average. Its competing phases and elements may have used one too. Put on one zero, their energies agreed within 0.13 meV per atom in nine of ten, but about one magnetic run in fifty ended in another state."}, "notes": ["The hull is built from a list of measured and predicted phases of these elements, in the same method. Most of those were relaxed by a learned potential and then loosely by DFT, which in a few left the potential's cell as it was.", "In our tests the cohesive energies of 22 transition metals missed by 0.4 eV per atom on average, and a compound carries its elements' errors in proportion.", "The states at the Fermi level are averaged over about 0.1 eV.", "The formation energy is relative to hcp Mg, fcc Ag and tetragonal In.", "Our list of phases has no other structure of this formula, so none was compared."], "values": {"formation_energy_eV_per_atom": -0.158, "energy_above_hull_meV_per_atom": 16, "cohesive_energy_eV_per_atom": 2.33, "band_gap_eV": 0.0, "states_at_fermi_level_per_eV_per_atom": 0.31, "unenhanced_sommerfeld_coefficient_mJ_per_K2_per_mol_of_atoms": 0.72, "density_g_per_cm3": 5.54, "volume_Å3_per_atom": 20.33, "magnetic_order": "none", "dimensions_of_bonding": 3, "is_polar": false, "nearest_neighbours_Å": {"Mg–Ag": 2.86, "Mg–In": 3.12}, "neighbours": {"Mg": "4 Ag at 2.86 Å, 4 In at 3.12 Å and 5 Mg (1 at 3.23 and 4 at 3.34 Å)", "Ag": "8 Mg at 2.86 Å and 4 Ag at 3.34 Å", "In": "8 Mg at 3.12 Å and 4 In at 3.34 Å"}, "shortest_distances_of_other_pairs_Å": {"Ag–In": 3.65}, "lowest_mixture_of_other_formulas": [{"formula": "MgIn", "space_group": "P4/mmm", "share_of_atoms": 0.5, "formation_energy_eV_per_atom": -0.136, "structure_is_from": "the Materials Project"}, {"formula": "MgAg", "space_group": "Pm-3m", "share_of_atoms": 0.5, "formation_energy_eV_per_atom": -0.212, "structure_is_by_analogy": true}], "energy_above_that_mixture_meV_per_atom": 16}, "structure": {"cell": {"a": 3.336, "c": 7.307}, "sites": [["Mg", "2g", 0, 0, 0.221], ["Ag", "1c", 0.5, 0.5, 0], ["In", "1d", 0.5, 0.5, 0.5]], "relaxed_in": "r²SCAN", "before_relaxation": {"source": "a calculated one from the Alexandria database", "space_group": "Pmmm", "cell": {"a": 3.225, "b": 3.985, "c": 6.466}, "sites": [["Mg", "2q", 0, 0, 0.2331], ["Ag", "1f", 0.5, 0.5, 0], ["In", "1h", 0.5, 0.5, 0.5]]}}, "notes_on_the_results": {"notes": ["DFT reaches this structure both by itself and after a learned potential has taken the relaxation's first steps. No distortion of lower symmetry was looked for, except any that an order of spins or orbitals brings, so the crystal may be unstable against one.", "The crystal's relaxation began in space group Pmmm with 4 atoms in the primitive cell, and ended within 0.03 Å of the higher symmetry of space group P4/mmm.", "No moments survive from a start with parallel spins."]}, "run_times": {"relaxation_and_ground_state": ["The learned potential PET-MAD, first guess at the structure, which DFT may not use (4 atoms): 11 s on 4 vCPUs (AMD EPYC).", "r²SCAN single point, 12 runs: from 6 s (4 atoms, 392 k-points, light settings) to 16 s (8 atoms, 196 k-points, spin-polarised, light settings) on 4 vCPUs (AMD EPYC), summing to 2.3 min.", "r²SCAN relaxation, 3 runs (4 atoms): from 9 s (180 k-points, 4 steps) to 28 s (448 k-points, 13 steps) on 4 vCPUs (AMD EPYC), summing to 55 s.", "r²SCAN relaxation, 2 runs (4 atoms): 23 s (2,700 k-points, 9 steps) and 25 s (2,520 k-points, 13 steps) on 16 vCPUs (AMD EPYC).", "r²SCAN single point with band energies (4 atoms, 576 k-points, bands at 228 k-points): 12 s on 4 vCPUs (AMD EPYC).", "Together these used 27 vCPU-minutes."]}}